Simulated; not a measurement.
{"fragment": "Cu(hfac)(vtms)", "formula": "CuSiC10H13O2F6", "abbreviations": {"vtms": "vinyltrimethylsilane, SiC5H12", "hfac": "hexafluoroacetylacetonate, C5HO2F6"}, "face": "θ-CuAl₂(101)", "about": "Part of a network of reactions for the thermal atomic layer deposition of CuAl2 on itself. The slab was cut from the crystal at rev-vdW-DF2's lattice (a = 6.044, c = 4.870 Å), and is 6.3 Å thick, with its lowest 42% of atoms held and Al and Cu outermost. In rev-vdW-DF2 its surface energy is 20% above that of the lowest face that was tried, (001), at chemical potentials midway between those of the film's equilibria with its two neighbouring solids. In rev-vdW-DF2's tests of this slab with Cl, CO and an adatom, a finer k-mesh than the energies' moved an energy of adsorption by up to 0.03 eV (2.5%), a wider cell (where the site was the same) by 0.01 eV (1.1%), and more held layers by 0.11 eV (10.4%), where the percentages are of those energies' mean size. By rev-vdW-DF2's static energies this ending would take up more Al even at the film's Al-poor limit, so a lone fragment here binds to a face that would probably be partly covered. The film is taken to be this form of the crystal, though it may grow in another, or be amorphous.", "method": "Plane-wave PAW DFT. rev-vdW-DF2 made the structures and vibrations, from starts that learned potentials proposed, and r²SCAN+rVV10, optB88-vdW and RPBE are single points on those structures. optB88-vdW is close kin to rev-vdW-DF2, so their agreement shows little, and RPBE has no dispersion, so it binds large fragments too weakly. A star marks what is adsorbed. Each fragment is alone in its cell on a clean face, where a film that grows is crowded and rough. Energies are electronic, with no zero-point energy unless they say so. The slab is Al64Cu32, with its lowest 40 atoms held, in a cell of 1.88 nm² by 25 Å, with a dipole correction. Its k-mesh is 2×2 shifted for structures and 2×2 shifted for energies, which are extrapolated from a Gaussian smearing of 0.2 eV. Each energy had a search for lower electronic states. rev-vdW-DF2's also tested for a magnet, and the other methods have spin only where it found one. Free molecules and solids were relaxed in rev-vdW-DF2 too, in cells and meshes of their own, and each method has one cutoff for them and the slab. Atoms count as bonded within 1.22 times the sum of their covalent radii plus 0.1 Å, and hollows of different stacking aren't told apart. Wavenumbers are with the slab held still, so by the reduced mass the stretch of a bond to one of its atoms is too low, by up to about half where that atom is much the lighter.", "search": "The learned potential PET-MAD relaxed 112 starts, which were made by bringing the free molecule down onto the face, so a form that lies behind a barrier isn't among them. It then tried 96 changes to the lowest. Another learned potential relaxed 144 more starts. DFT relaxed 4 of the proposed structures.", "known_errors": ["Against 9 binding energies of H, O and small molecules on Ru, Rh and Ir, derived from measurements, the mean absolute error was 0.33 eV (29% of the mean size) in rev-vdW-DF2, 0.49 (43%) in r²SCAN+rVV10, 0.33 (29%) in optB88-vdW and 0.29 (25%) in RPBE. In rev-vdW-DF2, all of them were too strong. RPBE's error is mostly that of NH₃ and two alkanes, which it binds too weakly or not at all. In rev-vdW-DF2, 7 differences between them of over 0.2 eV (0.61 on average) were 25% off, and 100% had the right sign. So rev-vdW-DF2 missed our pass mark (0.2 eV and 25%, with differences under 50% off and 85% right in sign). Trends between faces are barely tested. No measured case had a halogen, a precursor or a large ligand, or was on Mo or a compound.", "In all 26 whole reactions that were checked against tabulated enthalpies (of metal halides, carbonyls and RuO₄), all four methods put the way from the gaseous precursor to the film too far uphill, by a mean 1.6 to 1.9 eV a molecule (47% to 57% of the mean size). Their spread doesn't show this error, and how it's shared among the steps is unknown.", "A random 75 early fragments were searched again, about three times as hard and from another seed. In rev-vdW-DF2 that found a state over 0.1 eV lower (3% of a mean formation energy) in 6 of them, by at most 0.8 eV. The larger ones among them had had about 50 to 65 starts on PET-MAD, where later ones have 112."], "first_starts_that_became_something_else_on_PET-MAD": {"Cu(vtms)* + hfac*": 5, "Cu(hfac)* + vtms*": 2}, "adsorption_energy_eV": {"reaction": "Cu(hfac)(vtms)(g) → Cu(hfac)(vtms)*", "rev-vdW-DF2": -2.15, "r²SCAN+rVV10": -2.47, "optB88-vdW": -2.48, "RPBE": -0.21, "range": "2.27 eV, 124% of their mean size (0.33 eV without RPBE)", "signs": "agree"}, "formation_energy_eV": {"reaction": "Cu(solid) + 10 CH4(g) + SiH4(g) + 2 H2O(g) + 6 HF(g) → Cu(hfac)(vtms)* + 20.5 H2(g)", "rev-vdW-DF2": 10.77, "r²SCAN+rVV10": 11.56, "optB88-vdW": 10.07, "RPBE": 14.92, "range": "4.85 eV, 41% of their mean size (1.49 eV without RPBE)", "signs": "agree"}, "desorption": {"about": "Whole, by detailed balance with an ideal gas, assuming that every collision sticks with no barrier, on 15 sites a nm². It may react sooner. The adsorbate's atoms vibrate harmonically on a rigid slab, with imaginary modes and those under 50 cm⁻¹ raised to that, which understates the entropy of what is loosely bound.", "°C": [200, 300, 400], "rev-vdW-DF2_zero_point_change_on_adsorbing_eV": -0.07, "free_energy_of_adsorption_at_10_Pa_eV": {"rev-vdW-DF2": [-0.73, -0.43, -0.14], "r²SCAN+rVV10": [-1.05, -0.75, -0.46], "optB88-vdW": [-1.06, -0.76, -0.47]}, "log10_rate_constant_per_s": {"rev-vdW-DF2": [-4.1, -0.2, 2.5], "r²SCAN+rVV10": [-7.5, -3.0, 0.1], "optB88-vdW": [-7.6, -3.1, 0.0], "range": [3.5, 2.9, 2.5]}, "unbound_at_this_structure_or_too_weakly_bound_for_a_rate_in": ["RPBE"]}, "in_rev-vdW-DF2": {"bonded": "Cu to 1 Al and 1 Cu; O to 1 Al and 1 Cu; O to 1 Al", "bonds_to_the_slab_Å": {"Cu1–Cu(s)": [2.45], "Cu1–Al(s)": [2.51], "O20–Al(s)": [1.86], "O20–Cu(s)": [2.2], "O25–Al(s)": [1.9]}, "own_bonds_Å": {"Cu1–C2": 2.06, "Cu1–C5": 2.15, "C2–C5": 1.39, "C5–Si7": 1.89, "Si7–C8": 1.88, "Si7–C12": 1.88, "Si7–C16": 1.88, "O20–C21": 1.34, "C21–C22": 1.39, "C22–C24": 1.39, "Cu1–O25": 2.09, "C24–O25": 1.36, "C24–C26": 1.5, "C26–F27": 1.37, "C26–F28": 1.36, "C26–F29": 1.36, "C21–C30": 1.5, "C30–F31": 1.36, "C30–F32": 1.35, "C30–F33": 1.37}, "bader_charge_e": -1.57, "bader_charges_e": {"Cu1": 0.25, "C2": -0.12, "C5": -0.74, "Si7": 2.79, "C8": -0.71, "C12": -0.7, "C16": -0.72, "O20": -1.31, "C21": 0.6, "C22": 0.01, "C24": 0.55, "O25": -1.29, "C26": 1.7, "F27": -0.63, "F28": -0.64, "F29": -0.63, "C30": 1.7, "F31": -0.64, "F32": -0.63, "F33": -0.64}, "work_function_eV": {"clean": 4.58, "with_it": 4.38}, "d_band_centre_of_the_bonded_atoms_when_clean_eV": -3.3, "moment_of_the_cell_μB": 0.78, "largest_move_of_a_slab_atom_Å": 0.74, "wavenumbers_cm-1": "26 28 36 40 43 44 57 65 69 73 80 92 94 105 109 120 139 150 158 162 163 171 174 202 209 213 227 242 251 273 326 331 341 370 382 400 450 478 488 507 566 570 578 593 621 625 637 649 658 679 682 705 743 751 775 818 829 832 835 878 937 940 994 1004 1015 1034 1041 1087 1105 1184 1226 1229 1237 1244 1252 1290 1337 1393 1394 1397 1399 1406 1413 1417 1480 1488 2922 2923 2939 2989 2989 3003 3010 3012 3012 3017 3020 3083 3125", "poses_and_their_eV_above_it_on_the_structures_mesh": [["Cu to 1 Al and 1 Cu; O to 1 Al and 1 Cu; O to 1 Al", 0.0], ["Cu to 1 Al and 1 Cu; O to 1 Al (×2)", 0.18]], "structure_Å": "Cu1 0.00 0.00 1.79; C2 1.51 -0.13 3.19; H3 2.26 -0.81 2.78; H4 1.82 0.91 3.31; C5 0.37 -0.62 3.81; H6 -0.22 0.11 4.39; Si7 0.03 -2.45 4.18; C8 1.60 -3.42 3.85; H9 2.42 -3.10 4.51; H10 1.94 -3.32 2.81; H11 1.43 -4.50 4.03; C12 -0.42 -2.51 6.00; H13 -1.33 -1.93 6.21; H14 0.39 -2.11 6.64; H15 -0.62 -3.55 6.32; C16 -1.40 -3.13 3.17; H17 -2.32 -2.56 3.34; H18 -1.60 -4.18 3.45; H19 -1.18 -3.12 2.09; O20 -4.15 -1.10 1.20; C21 -4.35 -1.00 2.52; C22 -3.71 -0.04 3.31; H23 -4.07 0.13 4.32; C24 -2.65 0.71 2.85; O25 -2.03 0.48 1.66; C26 -2.22 1.96 3.57; F27 -2.92 3.06 3.15; F28 -0.91 2.26 3.36; F29 -2.41 1.86 4.91; C30 -5.40 -1.91 3.07; F31 -5.16 -3.22 2.78; F32 -5.51 -1.81 4.42; F33 -6.64 -1.63 2.55; Cu(s) 0.82 -0.96 -0.31; Al(s) 0.78 1.56 -0.02; Cu(s) -3.84 -2.69 -0.29; Al(s) -3.20 0.15 0.20"}, "doubts": ["Some of these results are doubtful; see the notes after them."], "notes_on_the_results": {"doubts": ["In DFT 1 of its 4 starts didn't stay whole, and the lowest of those became Cu(vtms)* + hfac*, so this minimum may be a high and short-lived one, whose energy is no guide to how strongly the face binds it."]}, "run_times": ["a search for a fragment's poses with the learned potential PET-MAD (129 atoms): 1,586 s on 16 vCPUs (AMD EPYC).", "relaxations with a learned potential, and not DFT (129 atoms): 60 s on one shared H100.", "rev-vdW-DF2 relaxation of a slab, 5 runs (96 to 129 atoms): 142 to 1,805 s each on 16 vCPUs (AMD EPYC, Intel Xeon).", "rev-vdW-DF2 single point on a slab, with a search for lower electronic states, 3 runs (96 to 129 atoms): 40 to 661 s each on 16 vCPUs (Intel Xeon).", "r²SCAN+rVV10 single point on a slab, with a search for lower electronic states, 2 runs (96 to 129 atoms): 136 to 260 s each on 16 vCPUs (AMD EPYC, Intel Xeon).", "optB88-vdW single point on a slab, with a search for lower electronic states, 2 runs (96 to 129 atoms): 31 to 601 s each on 16 vCPUs (AMD EPYC, Intel Xeon).", "RPBE single point on a slab, with a search for lower electronic states, 2 runs (96 to 129 atoms): 27 to 349 s each on 16 vCPUs (AMD EPYC, Intel Xeon).", "rev-vdW-DF2 force constants of an adsorbate by finite differences in the DFT code, 6 runs (129 atoms): 1,442 to 3,737 s each on 16 vCPUs (AMD EPYC, Intel Xeon)."]}